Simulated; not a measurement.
{"series": "on several surfaces: MoO₂Cl₂ dissociates at its bond to Cl", "what_changes": "the surface", "about": "These values are gathered from the members' own records, and the series may have further members that aren't given here. A pair of members is compared in the methods that have both. The methods disagree on it if two put it in opposite orders, each by more than any stated margin, and it's otherwise too close to tell if one is within that margin. Signs are counted likewise. A percentage is null where the mean size is within the margin. Agreement between methods doesn't show that they're right.", "quantities": [{"quantity": "the largest rise on the whole way from the reactants to the products, any desorption included, in eV", "methods_and_checks": ["Plane-wave PAW DFT on slabs in VASP 6.6.1, with no zero-point terms. A learned potential proposed the structures, r²SCAN+rVV10 converged them, and any other method is a single point on those. This sort of step missed our check against measurements. Against 2 measured activation energies of water's and methanol's sticking on Si(001), with zero-point terms added, r²SCAN+rVV10 was off by 0.45 eV on average (123% of their mean size), and too low in each. On the same structures the error was 0.27 eV (74%) in HSE06-D3(BJ), 0.33 eV (92%) in rev-vdW-DF2, 0.15 eV (40%) in RPBE. An apparent activation energy of sticking is only a rough measure of the saddle's energy from the gas. No precursor was checked. These checks, and any counts of repeated searches, are from calculations in our DFT code, another code. On our DFT code's structures for 81 cases, VASP's barriers and energies differed from that code's by a mean 0.016 eV in r²SCAN+rVV10 (1.4% of their mean size), by 0.009 eV or less in HSE06-D3(BJ) and RPBE (under 1%), and by 0.031 eV in rev-vdW-DF2 (3%). In the 38 quickest of 64 cases that were repeated whole, r²SCAN+rVV10's values differed by a median 0.013 eV (1%). But three of those searches ended with another path or site, and had values up to fourfold, or 1.5 eV, apart. RPBE has no dispersion term, so can put a state that dispersion binds, as it does a large adsorbed molecule, far too high. The methods' agreement is therefore also counted without it."], "members": [{"member": "bare amorphous HfO₂", "note": "No saddle was found. Its own record lists a doubt. It lies at whichever site of one amorphous patch its own search chose, so a difference from another member can be that of their sites.", "r²SCAN+rVV10": 0.0}, {"member": "bare amorphous InGaZnO₄", "note": "It lies at whichever site of one amorphous patch its own search chose, so a difference from another member can be that of their sites.", "r²SCAN+rVV10": 0.78, "HSE06-D3(BJ)": 0.59, "rev-vdW-DF2": 0.71, "RPBE": 0.48}]}, {"quantity": "the reaction energy, in eV", "methods_and_checks": ["Plane-wave PAW DFT on slabs in VASP 6.6.1, with no zero-point terms. A learned potential proposed the structures, r²SCAN+rVV10 converged them, and any other method is a single point on those. This sort of step missed our check against measurements. Against 2 measured activation energies of water's and methanol's sticking on Si(001), with zero-point terms added, r²SCAN+rVV10 was off by 0.45 eV on average (123% of their mean size), and too low in each. On the same structures the error was 0.27 eV (74%) in HSE06-D3(BJ), 0.33 eV (92%) in rev-vdW-DF2, 0.15 eV (40%) in RPBE. An apparent activation energy of sticking is only a rough measure of the saddle's energy from the gas. No precursor was checked. These checks, and any counts of repeated searches, are from calculations in our DFT code, another code. On our DFT code's structures for 81 cases, VASP's barriers and energies differed from that code's by a mean 0.016 eV in r²SCAN+rVV10 (1.4% of their mean size), by 0.009 eV or less in HSE06-D3(BJ) and RPBE (under 1%), and by 0.031 eV in rev-vdW-DF2 (3%). In the 38 quickest of 64 cases that were repeated whole, r²SCAN+rVV10's values differed by a median 0.013 eV (1%). But three of those searches ended with another path or site, and had values up to fourfold, or 1.5 eV, apart. RPBE has no dispersion term, so can put a state that dispersion binds, as it does a large adsorbed molecule, far too high. The methods' agreement is therefore also counted without it."], "members": [{"member": "bare amorphous HfO₂", "note": "Its own record lists a doubt. It lies at whichever site of one amorphous patch its own search chose, so a difference from another member can be that of their sites.", "r²SCAN+rVV10": -3.81, "HSE06-D3(BJ)": -3.9, "rev-vdW-DF2": -3.29, "RPBE": -1.71}, {"member": "bare amorphous InGaZnO₄", "note": "It lies at whichever site of one amorphous patch its own search chose, so a difference from another member can be that of their sites.", "r²SCAN+rVV10": -3.32, "HSE06-D3(BJ)": -3.52, "rev-vdW-DF2": -2.82, "RPBE": -1.82}], "agreement": {"margin": 0.03, "all methods but RPBE": {"on_each_member's_sign": {"agree": 2, "disagree": 0}, "on_each_pair's_order": {"agree": 1, "disagree": 0}}, "all methods": {"on_each_member's_sign": {"agree": 2, "disagree": 0}, "on_each_pair's_order": {"agree": 0, "disagree": 1}}, "HSE06-D3(BJ) against r²SCAN+rVV10": {"on_each_member's_sign": {"agree": 2, "disagree": 0}, "on_each_pair's_order": {"agree": 1, "disagree": 0}, "mean_difference": -0.145, "mean_absolute_difference_as_percent_of_the_mean_size": 4.1, "mean_absolute_difference_in_changes_between_members_as_percent_of_their_mean_size": 22.4}, "rev-vdW-DF2 against r²SCAN+rVV10": {"on_each_member's_sign": {"agree": 2, "disagree": 0}, "on_each_pair's_order": {"agree": 1, "disagree": 0}, "mean_difference": 0.51, "mean_absolute_difference_as_percent_of_the_mean_size": 14.3, "mean_absolute_difference_in_changes_between_members_as_percent_of_their_mean_size": 4.1}, "RPBE against r²SCAN+rVV10": {"on_each_member's_sign": {"agree": 2, "disagree": 0}, "on_each_pair's_order": {"agree": 0, "disagree": 1}, "mean_difference": 1.8, "mean_absolute_difference_as_percent_of_the_mean_size": 50.5, "mean_absolute_difference_in_changes_between_members_as_percent_of_their_mean_size": 122.4}}}]}